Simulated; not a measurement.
{"formula": "ScNi6Sn6", "space_group": "P6/mmm", "property": "Bader charges", "method": {"name": "r²SCAN, with Bader's analysis of the density", "program": "our DFT code", "known_error": "In our tests on over 100 crystals, our DFT code's and VASP's mean charges of an element differed by 0.01 e in the median, and by about 0.3 e at most, in perchlorates, where our DFT code's match a calculation with all the electrons."}, "notes": ["Sites are numbered by element in the order of the structure's list, and are given only where an element's atoms differ by 0.05 e or more.", "A Bader charge is not an oxidation state: in a salt it's usually smaller, and in an alloy it also counts how the atoms share the space.", "Our own script averages the atoms' charges, and gives any maximum of the density on a bond between two like atoms of a non-metal or metalloid to those atoms.", "Electrons between the atoms, as in an electride, count as an atom's unless the density has a maximum there.", "The values leave out spin–orbit coupling.", "The remaining notes are on the crystal's structure and ground state.", "r²SCAN puts grey tin, the reference for Sn, about 0.1 eV per atom too far below white tin, the metal (against the real difference in Mehl et al., arXiv:2010.07168). So a metal's formation energy can be about 0.1 eV too high for each Sn atom, as our fit to measured intermetallics also finds, with a wide scatter. That changes its energy above the hull only where elemental Sn is a competing phase."], "structure": {"cell": {"a": 5.358, "c": 8.477}, "sites": [["Sc", "1a", 0, 0, 0], ["Ni", "6i", 0.5, 0, 0.2475], ["Sn", "2c", "1/3", "2/3", 0], ["Sn", "2d", "1/3", "2/3", 0.5], ["Sn", "2e", 0, 0, 0.3312]], "relaxed_in": "r²SCAN", "starting_structure": "a guess, made by putting other elements into another crystal's structure, and relaxing or resizing it with learned potentials"}, "values": {"mean_charges_e": {"Sc": 1.46, "Ni": -0.32, "Sn": 0.07}, "charges_of_unlike_sites_e": {"Sn1": -0.12, "Sn2": 0.3, "Sn3": 0.04}, "mean_basin_volumes_Å3": {"Sc": 11.8, "Ni": 13.3, "Sn": 19.9}}, "ground_state": {"method": "r²SCAN", "program": "our DFT code", "energy_above_hull_meV_per_atom": 69, "magnetic_order": "none"}, "run_times": {"this_property": ["Our DFT code, r²SCAN single point with Bader charges (13 atoms, 486 k-points): 82 s on 4 vCPUs (Intel Xeon)."]}}